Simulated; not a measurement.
{"material": "amorphous SiO₂/largely crystalline HfO₂ with an oxide layer of 75% Sc and 25% P", "family": "dipole layers between amorphous silica and largely crystalline hafnia", "design": {"dopant": "P", "codopant": "Sc", "share": 75}, "added_cations_1e14_per_cm2": {"P": 1.81, "Sc": 5.44}, "method": "Learned potentials made this structure. NEP89 quenched the two films, and PET-MAD relaxed them, and then, with every mass set to 25 u, melted the middle of the stack at 5000 K, held it at 3200 K for 4.5 ps, cooled it to 1400 K in 9 ps and then to 100 K, and relaxed it. r²SCAN at 500 eV (PAW, Γ point, dipole correction) then relaxed it for up to 12 steps, towards 0.12 eV/Å. Atoms tagged 0 stayed where the potentials put them, and those tagged 2 moved as one body. The undoped stacks' and crystalline oxides' values were calculated beforehand in the DFT code, with the same PAW files. A threshold shift is the vacuum step of a blank, which is the same stack with a layer of HfO₂, less this stack's. In trials with P alone, no chain of bonds joined the silica to the hafnia in 3 of 16 cells. The shift of such a cell is that of two separate faces with the oxide between them, and not of a bonded gate stack.", "check_against_measurements": "This method missed its check: for six elements, differences between mean shifts were 0.32 V off, where 0.25 was allowed and predicting no change gives 0.44. That supports a large change's direction, and not its size. The other quantities are unchecked. No measured shift was compared for P. Measured with Sc alone, in other stacks: −0.05 V for a whole film of its oxide, with fixed charge taken out (Adachi et al., ECS Transactions 11(4), 157, 2007).", "limits": "There is no silicon channel, gate metal or fixed charge, and the layer was put at the interface by hand. The potentials have no explicit long-range electrostatics. PET-MAD's energies favour large dipoles more than r²SCAN's do, so it probably exaggerates differences between layers. The slab's free faces can set its gap. The melt's height is fixed by an assumed volume for each oxide, which the added thickness mostly repeats.", "note": "This is one small glass. Its step scatters from glass to glass by 0.6 to 1.2 V, depending on the layer, so only the mean of many is a prediction. A state's shares are as the DFT code divides it among the atoms, and another division would give other shares.", "zero_of_the_shifts": "The blank only adds HfO₂ to HfO₂, which should shift nothing, yet its vacuum step lies 0.26 ± 0.05 V from that of the stack with no layer, for an unknown cause. So the zero of these shifts is unsure by about that much, and those from the blank were mostly more negative than the measured ones. This layer's mean shift is negative from the blank and positive from the stack with no layer, so the calculation doesn't show which way it moves a threshold.", "threshold_shift_of_all_cells_V": {"mean": -0.219, "standard_error": 0.077, "cells": 128, "mean_from_the_stack_with_no_layer": 0.046}, "r2SCAN": {"vacuum_step_hafnia_less_silica_eV": -0.859, "slab_gap_eV": 4.093, "highest_filled_state_shares": {"Si": 0.01, "O": 0.94, "Hf": 0.03, "P": 0.0, "Sc": 0.02}, "lowest_empty_state_shares": {"Si": 0.0, "O": 0.39, "Hf": 0.59, "P": 0.0, "Sc": 0.02}, "threshold_shift_V": -1.446, "largest_force_left_eV_per_angstrom": 0.107, "dopants": {"P": {"effective_coordination_number": 3.95, "oxygen_bond_angstrom": 1.539, "share_of_its_oxygens_on_Si": 0.62, "share_of_its_oxygens_on_Hf": 0.25}, "Sc": {"effective_coordination_number": 5.12, "oxygen_bond_angstrom": 2.075, "share_of_its_oxygens_on_Si": 0.38, "share_of_its_oxygens_on_Hf": 0.77}}, "Si_O_Si_bridges": 40, "oxygens_on_one_Si": 16, "O_O_bonds": 0}, "structure_from_the_learned_potentials": {"cell_angstrom": [10.5, 10.5, 29.0], "elements": "Si O Si Si Si O O Si O O Si O O O O O Si O Si O O O O Si O Si Si O O O O Si O O O Si Si Si O O O Si Si Si Si O Si O O O O O O Si O O Si O O O O O O O O O Si O O Si O O Hf Hf O O O O Hf O Hf O O O O O O O Hf O O O O Hf Hf O O O Hf Hf O O Hf Hf O O O Hf O O O O O O O Hf Hf O Hf O O O O O O O O Hf O Hf O Hf Hf O O Hf O Hf O Hf O Hf Hf O O P P O O O O O O O Sc O O Sc Sc Sc O Sc O O O Sc", "tags": "0001010000011000011101010110001101000011101101101010110000110100111010112122212111221112112122221221222122112211222122111122111212112112212211111111111111111111111111", "positions_angstrom": [[4.517, 4.554, 6.093], [3.075, 4.313, 6.787], [4.161, 9.939, 6.111], [7.251, 1.326, 11.928], [8.043, 7.101, 6.176], [4.463, 0.494, 10.036], [4.951, 3.144, 5.437], [3.866, 0.668, 8.591], [1.1, 3.578, 8.454], [8.564, 9.489, 8.542], [5.426, 1.963, 6.454], [7.96, 1.591, 13.333], [6.749, 4.266, 17.251], [9.339, 2.092, 8.182], [1.422, 2.11, 6.346], [8.844, 5.83, 5.58], [1.598, 0.598, 6.927], [5.665, 1.001, 12.231], [2.662, 9.039, 12.838], [7.783, 0.118, 10.92], [9.036, 8.365, 6.238], [2.878, 4.957, 11.483], [6.899, 2.22, 7.02], [7.655, 8.747, 15.14], [2.257, 0.732, 8.405], [2.217, 6.363, 11.96], [8.405, 9.323, 10.161], [7.51, 6.721, 7.674], [4.508, 1.939, 7.808], [8.569, 0.456, 6.285], [9.364, 7.192, 12.841], [10.445, 7.958, 11.972], [5.689, 4.797, 7.2], [1.382, 4.411, 15.383], [2.621, 10.382, 5.891], [6.006, 6.187, 7.973], [9.541, 4.578, 6.295], [8.461, 1.982, 6.8], [3.131, 10.409, 12.12], [0.935, 6.894, 11.148], [9.813, 8.943, 10.84], [9.264, 9.726, 7.075], [2.977, 3.615, 12.393], [1.29, 6.03, 14.982], [1.624, 3.633, 6.9], [1.598, 3.095, 13.104], [1.428, 2.883, 14.709], [5.227, 0.574, 5.639], [6.072, 6.641, 12.032], [0.638, 4.596, 6.036], [2.004, 7.246, 15.724], [5.017, 7.252, 7.252], [9.195, 4.12, 15.741], [4.219, 0.954, 11.544], [9.304, 4.631, 7.929], [4.519, 5.859, 5.102], [5.155, 7.275, 5.625], [0.322, 10.137, 7.119], [6.796, 8.936, 13.785], [8.83, 4.195, 12.913], [6.736, 7.377, 5.241], [1.717, 5.983, 13.444], [4.384, 8.617, 5.204], [4.37, 9.854, 7.75], [5.843, 6.185, 9.597], [9.737, 3.656, 10.385], [8.469, 3.978, 11.372], [8.979, 3.137, 5.778], [3.276, 7.639, 12.066], [10.008, 3.449, 8.814], [3.571, 2.435, 11.504], [6.834, 4.81, 14.57], [3.762, 2.85, 22.377], [2.057, 8.871, 19.692], [9.006, 1.439, 21.892], [3.764, 1.478, 23.852], [2.015, 3.968, 22.075], [3.359, 0.122, 19.713], [0.264, 2.854, 22.373], [7.301, 2.326, 20.044], [5.111, 1.238, 19.752], [7.316, 5.476, 19.833], [5.511, 1.44, 21.891], [3.76, 6.738, 23.823], [3.631, 2.747, 20.166], [0.298, 7.837, 20.238], [9.398, 2.438, 18.109], [2.018, 9.225, 22.063], [5.5, 6.696, 19.708], [7.39, 8.001, 20.137], [7.263, 4.298, 23.896], [7.645, 1.554, 16.124], [3.759, 4.296, 23.898], [0.266, 8.108, 22.344], [5.511, 5.446, 23.461], [9.011, 3.965, 22.081], [8.733, 10.427, 18.346], [3.769, 9.534, 23.882], [9.016, 0.184, 23.469], [9.295, 1.165, 19.753], [5.511, 3.966, 22.086], [0.265, 4.298, 23.89], [7.266, 8.105, 22.348], [3.424, 3.906, 18.129], [0.262, 6.738, 23.815], [5.508, 6.693, 21.869], [1.786, 2.522, 17.985], [7.765, 3.05, 14.792], [5.52, 9.223, 22.066], [2.015, 6.698, 21.865], [2.064, 8.288, 17.884], [4.882, 2.187, 17.988], [7.26, 1.48, 23.853], [0.267, 9.536, 23.882], [0.265, 1.479, 23.843], [0.214, 3.881, 17.281], [3.767, 8.105, 22.345], [7.26, 6.738, 23.824], [9.101, 6.732, 19.704], [5.913, 7.348, 17.88], [9.214, 7.759, 17.977], [9.582, 5.007, 18.639], [9.007, 6.694, 21.866], [7.27, 9.535, 23.887], [4.471, 5.181, 19.126], [3.833, 7.947, 20.218], [0.616, 0.042, 19.77], [2.014, 5.446, 23.454], [1.791, 4.998, 17.853], [7.26, 2.852, 22.378], [0.209, 2.6, 20.32], [5.756, 0.768, 16.709], [9.012, 5.446, 23.456], [9.184, 9.27, 15.4], [4.185, 10.223, 16.423], [5.518, 0.184, 23.47], [2.019, 1.442, 21.89], [7.822, 3.881, 18.739], [9.015, 9.223, 22.064], [2.018, 0.184, 23.468], [6.824, 9.489, 16.337], [1.898, 1.603, 19.752], [0.252, 8.233, 16.674], [4.824, 7.026, 15.264], [0.628, 10.09, 16.741], [6.837, 6.579, 10.755], [4.213, 3.234, 15.032], [6.061, 10.45, 18.631], [7.895, 5.452, 10.751], [4.183, 4.279, 16.148], [5.437, 2.341, 15.078], [3.533, 8.954, 14.168], [1.055, 8.868, 12.833], [7.438, 7.955, 10.368], [7.37, 8.906, 18.232], [0.292, 2.09, 15.455], [2.943, 2.328, 15.167], [5.211, 7.806, 13.544], [6.185, 5.884, 16.205], [9.524, 0.644, 16.491], [7.654, 7.132, 15.458], [3.633, 8.388, 16.251], [7.391, 2.773, 11.118], [4.051, 3.939, 13.639], [10.294, 6.493, 15.368], [8.711, 5.84, 14.246]]}, "structure_after_r2SCAN": {"cell_angstrom": [10.5, 10.5, 29.0], "elements": "Si O Si Si Si O O Si O O Si O O O O O Si O Si O O O O Si O Si Si O O O O Si O O O Si Si Si O O O Si Si Si Si O Si O O O O O O Si O O Si O O O O O O O O O Si O O Si O O Hf Hf O O O O Hf O Hf O O O O O O O Hf O O O O Hf Hf O O O Hf Hf O O Hf Hf O O O Hf O O O O O O O Hf Hf O Hf O O O O O O O O Hf O Hf O Hf Hf O O Hf O Hf O Hf O Hf Hf O O P P O O O O O O O Sc O O Sc Sc Sc O Sc O O O Sc", "tags": "0001010000011000011101010110001101000011101101101010110000110100111010112122212111221112112122221221222122112211222122111122111212112112212211111111111111111111111111", "positions_angstrom": [[4.517, 4.554, 6.093], [3.075, 4.313, 6.787], [4.161, 9.939, 6.111], [7.32, 1.237, 11.941], [8.043, 7.101, 6.176], [4.508, 0.488, 10.014], [4.951, 3.144, 5.437], [3.866, 0.668, 8.591], [1.1, 3.578, 8.454], [8.564, 9.489, 8.542], [5.426, 1.963, 6.454], [8.063, 1.518, 13.316], [7.06, 4.268, 17.19], [9.339, 2.092, 8.182], [1.422, 2.11, 6.346], [8.844, 5.83, 5.58], [1.598, 0.598, 6.927], [5.736, 0.869, 12.236], [2.748, 9.063, 12.72], [7.848, 0.03, 10.933], [9.036, 8.365, 6.238], [3.107, 5.006, 11.408], [6.899, 2.22, 7.02], [7.905, 8.734, 15.094], [2.257, 0.732, 8.405], [2.393, 6.397, 11.857], [8.456, 9.25, 10.154], [7.51, 6.721, 7.674], [4.508, 1.939, 7.808], [8.569, 0.456, 6.285], [9.497, 7.112, 12.764], [10.558, 7.887, 11.886], [5.689, 4.797, 7.2], [1.67, 4.468, 15.335], [2.621, 10.382, 5.891], [6.006, 6.187, 7.973], [9.541, 4.578, 6.295], [8.461, 1.982, 6.8], [3.13, 10.498, 12.078], [1.058, 6.828, 11.068], [9.891, 8.853, 10.755], [9.264, 9.726, 7.075], [3.235, 3.688, 12.348], [1.522, 6.064, 14.902], [1.624, 3.633, 6.9], [1.859, 3.168, 13.066], [1.729, 2.939, 14.669], [5.227, 0.574, 5.639], [6.093, 6.649, 12.031], [0.638, 4.596, 6.036], [2.234, 7.252, 15.672], [5.017, 7.252, 7.252], [9.448, 4.103, 15.622], [4.305, 0.958, 11.526], [9.304, 4.631, 7.929], [4.519, 5.859, 5.102], [5.155, 7.275, 5.625], [0.322, 10.137, 7.119], [7.038, 8.956, 13.747], [8.889, 4.111, 12.891], [6.736, 7.377, 5.241], [1.972, 6.034, 13.372], [4.384, 8.617, 5.204], [4.37, 9.854, 7.75], [5.844, 6.171, 9.595], [9.737, 3.627, 10.379], [8.467, 3.907, 11.369], [8.979, 3.137, 5.778], [3.382, 7.722, 11.891], [10.008, 3.449, 8.814], [3.804, 2.492, 11.466], [7.025, 4.846, 14.556], [4.132, 2.758, 22.326], [2.405, 8.8, 19.648], [9.375, 1.348, 21.84], [4.134, 1.386, 23.8], [2.385, 3.876, 22.024], [3.728, 0.057, 19.664], [0.633, 2.762, 22.321], [7.682, 2.268, 19.984], [5.462, 1.187, 19.702], [7.675, 5.407, 19.797], [5.881, 1.348, 21.84], [4.13, 6.646, 23.771], [3.977, 2.692, 20.111], [0.66, 7.752, 20.184], [9.744, 2.402, 18.039], [2.387, 9.133, 22.012], [5.863, 6.636, 19.672], [7.756, 7.948, 20.103], [7.633, 4.207, 23.844], [7.962, 1.549, 16.065], [4.129, 4.204, 23.846], [0.636, 8.016, 22.292], [5.881, 5.354, 23.41], [9.381, 3.873, 22.029], [9.102, 10.399, 18.269], [4.138, 9.442, 23.83], [9.385, 0.092, 23.418], [9.64, 1.134, 19.691], [5.88, 3.874, 22.034], [0.635, 4.207, 23.839], [7.635, 8.013, 22.296], [3.768, 3.85, 18.109], [0.632, 6.646, 23.764], [5.878, 6.601, 21.818], [2.134, 2.462, 17.938], [7.967, 3.072, 14.736], [5.89, 9.131, 22.015], [2.385, 6.606, 21.814], [2.344, 8.357, 17.806], [5.242, 2.164, 17.948], [7.63, 1.388, 23.801], [0.637, 9.444, 23.83], [0.634, 1.387, 23.791], [0.564, 3.839, 17.237], [4.137, 8.014, 22.294], [7.63, 6.647, 23.772], [9.449, 6.678, 19.65], [6.352, 7.276, 17.871], [9.542, 7.735, 17.938], [9.902, 4.975, 18.538], [9.377, 6.603, 21.814], [7.639, 9.443, 23.835], [4.833, 5.133, 19.069], [4.194, 7.872, 20.155], [0.977, -0.03, 19.691], [2.384, 5.354, 23.402], [2.129, 4.934, 17.842], [7.63, 2.76, 22.327], [0.574, 2.529, 20.26], [6.103, 0.771, 16.649], [9.382, 5.354, 23.405], [9.437, 9.247, 15.343], [4.496, 10.336, 16.23], [5.888, 0.092, 23.419], [2.388, 1.35, 21.838], [8.147, 3.849, 18.655], [9.385, 9.131, 22.013], [2.388, 0.092, 23.416], [7.113, 9.471, 16.312], [2.256, 1.525, 19.695], [0.492, 8.241, 16.572], [5.064, 7.204, 15.304], [0.97, 10.081, 16.496], [6.85, 6.536, 10.755], [4.515, 3.297, 14.969], [6.405, 10.417, 18.574], [7.859, 5.368, 10.761], [4.492, 4.327, 16.098], [5.731, 2.394, 15.005], [3.636, 8.971, 14.043], [1.147, 8.83, 12.734], [7.497, 7.88, 10.344], [7.713, 8.864, 18.186], [0.629, 2.147, 15.462], [3.247, 2.398, 15.104], [5.399, 7.91, 13.544], [6.389, 5.92, 16.199], [9.849, 0.665, 16.431], [7.893, 7.128, 15.418], [3.76, 8.566, 16.134], [7.402, 2.691, 11.121], [4.331, 4.011, 13.579], [10.525, 6.507, 15.28], [8.903, 5.803, 14.229]]}, "run_times": ["melt and quench of 2 cells with the learned potential PET-MAD, 64 runs (166 atoms): 2,189 to 5,757 s each on 4 vCPUs (AMD EPYC, Intel Xeon).", "r²SCAN relaxation, 128 runs (166 atoms): 149 to 872 s each on 16 vCPUs (AMD EPYC, Intel Xeon).", "HSE06 single point, 4 runs (166 atoms): 520 to 951 s each on 16 vCPUs (AMD EPYC, Intel Xeon)."]}